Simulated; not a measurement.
{"material": "amorphous Sn₀.₇Zr₀.₃O₂ on Si", "family": "amorphous insulators on silicon, germanium and other cubic channels", "design": {"channel": "Si", "host": "Sn", "guest": "Zr", "share": 0.3, "nitrogen": 0}, "what": "one cell of amorphous Sn₀.₇Zr₀.₃O₂", "formula": "Sn25Zr11O72", "method": "Quenched from the melt with the learned potential PET-MAD, which also gave the vibrations, and relaxed with its cell in r²SCAN (our DFT code). The gap with vibrations is from one snapshot, so its difference from the gap at rest is noisy. A gap is at Γ. It passes over one filled level for every 20 anions, and up to as many empty ones that are spread over fewer than ten atoms. The optical permittivity is from r²SCAN in VASP.", "check_against_measurements": {"summary": "This method failed its check, against internal photoemission from one group on 12 channels and photoemission from seven groups on silicon. Between channels, a change in the insulator's conduction edge over the channel's valence edge was 0.68 eV off (root mean square), where 0.5 was allowed and predicting no change gives 0.70. A change of insulator was 0.69 eV off for electrons, against 0.64, and 0.87 for holes, against 0.92. Without silica, both were about twice as far off as predicting no change. Against internal photoemission, the conduction edges of insulators other than silica lay 0.5 eV too low on silicon, on average, and 0.5 eV too high on germanium. Barriers for holes were 0.7 eV too high on average, and Al₂O₃'s and HfO₂'s on silicon 0.9 to 2.3 eV too high. Nine of the alloy channels weren't compared, SiGe among them. The channel's gap, which the barrier for electrons subtracts, is unchecked, as are the density, the permittivity and the bonds.", "properties": {}}, "caveats": ["By our own rule, a cell is partly crystallised if its cations' strongest Bragg peak is over half a perfect crystal's. Glassy ones have 0.15 to 0.4 of it, and some lie between.", "The hybrid's gaps of these glasses can miss those of real films by about 2 eV either way. Silica's is 9.9 eV against a measured 8.9 (Afanas'ev and Stesmans, 2000)."], "quench_ps": 14.1, "partly_crystallised": false, "density_g_cm3": 5.912, "optical_permittivity_zz": 4.139, "gap_ev": {"r2scan": 2.127, "hse06": 3.138, "dielectric_dependent_pbe0": 3.797, "dielectric_dependent_pbe0_with_vibrations": 3.562}, "cations": {"Sn": {"anions_around": 5.76, "median_bond_angstrom": 2.066}, "Zr": {"anions_around": 6.273, "median_bond_angstrom": 2.147}}, "largest_force_left_ev_angstrom": 0.031, "structure_from_learned_potential": {"lattice_angstrom": [[11.325, 0.0, 0.0], [0.0, 11.325, 0.0], [0.0, 0.0, 11.325]], "sites_fractional": [["O", 0.1434, 0.7887, 0.407], ["O", 0.7672, 0.6298, 0.7533], ["O", 0.7788, 0.0361, 0.0045], ["O", 0.7379, 0.2958, 0.1066], ["O", 0.8793, 0.8517, 0.1268], ["O", 0.9008, 0.5453, 0.5443], ["Zr", 0.6032, 0.2832, 0.9734], ["Zr", 0.3046, 0.2291, 0.8451], ["Sn", 0.0178, 0.0984, 0.6946], ["O", 0.3757, 0.1988, 0.239], ["Sn", 0.0117, 0.3262, 0.8479], ["O", 0.7835, 0.2131, 0.4743], ["O", 0.0392, 0.9967, 0.9356], ["Zr", 0.7466, 0.225, 0.6739], ["Zr", 0.3795, 0.0582, 0.383], ["O", 0.0185, 0.571, 0.3037], ["Sn", 0.081, 0.4159, 0.2564], ["O", 0.0911, 0.7402, 0.1591], ["O", 0.3631, 0.5706, 0.7201], ["O", 0.9984, 0.3001, 0.377], ["Sn", 0.5533, 0.7724, 0.4678], ["Sn", 0.0288, 0.6447, 0.4664], ["Sn", 0.3249, 0.6348, 0.5627], ["O", 0.9319, 0.1007, 0.2112], ["O", 0.3292, 0.9935, 0.5566], ["O", 0.5408, 0.1217, 0.979], ["Sn", 0.1127, 0.1667, 0.3806], ["O", 0.1315, 0.2003, 0.7759], ["O", 0.6321, 0.4689, 0.0402], ["O", 0.5015, 0.1913, 0.4339], ["Sn", 0.6426, 0.7594, 0.7463], ["O", 0.5501, 0.9328, 0.78], ["O", 0.5414, 0.4302, 0.8375], ["O", 0.5076, 0.7261, 0.6302], ["Zr", 0.2056, 0.6443, 0.0535], ["O", 0.169, 0.561, 0.5269], ["Sn", 0.8812, 0.9355, 0.8962], ["O", 0.6313, 0.9125, 0.1306], ["O", 0.6368, 0.0941, 0.6209], ["Sn", 0.919, 0.6933, 0.1903], ["O", 0.488, 0.4288, 0.2662], ["O", 0.7302, 0.8491, 0.8802], ["O", 0.9232, 0.6056, 0.0231], ["Zr", 0.8211, 0.267, 0.2781], ["Sn", 0.8152, 0.4571, 0.062], ["Sn", 0.9192, 0.6006, 0.8373], ["Sn", 0.1355, 0.8046, 0.7978], ["O", 0.962, 0.7818, 0.8288], ["O", 0.42, 0.4497, 0.5186], ["O", 0.385, 0.7226, 0.4279], ["Zr", 0.4636, 0.0435, 0.6779], ["O", 0.253, 0.3968, 0.2957], ["Sn", 0.4709, 0.401, 0.6804], ["Zr", 0.6583, 0.0949, 0.4369], ["O", 0.2324, 0.8233, 0.9393], ["O", 0.3822, 0.9259, 0.2617], ["O", 0.966, 0.229, 0.982], ["O", 0.7832, 0.9636, 0.3782], ["O", 0.9231, 0.2544, 0.7001], ["O", 0.7759, 0.5848, 0.1917], ["O", 0.1947, 0.0059, 0.3632], ["O", 0.1738, 0.9788, 0.1278], ["Sn", 0.7469, 0.4834, 0.5033], ["Sn", 0.0548, 0.1132, 0.0748], ["O", 0.2276, 0.7702, 0.6473], ["O", 0.9958, 0.8041, 0.5741], ["O", 0.3362, 0.5576, 0.9575], ["O", 0.7306, 0.4085, 0.3437], ["O", 0.3382, 0.0485, 0.8214], ["O", 0.657, 0.3803, 0.6177], ["O", 0.6309, 0.5978, 0.4426], ["Sn", 0.1668, 0.9098, 0.5394], ["Zr", 0.6075, 0.557, 0.2578], ["O", 0.8953, 0.737, 0.3686], ["O", 0.2975, 0.3626, 0.7242], ["O", 0.1692, 0.4828, 0.1149], ["O", 0.4566, 0.2178, 0.7208], ["O", 0.2366, 0.154, 0.008], ["O", 0.0441, 0.4818, 0.7584], ["O", 0.59, 0.7493, 0.2979], ["Zr", 0.2068, 0.851, 0.2493], ["O", 0.4088, 0.3096, 0.9875], ["O", 0.6986, 0.2417, 0.835], ["Sn", 0.7866, 0.9894, 0.1834], ["O", 0.1802, 0.3634, 0.9206], ["Sn", 0.486, 0.8117, 0.1673], ["O", 0.3155, 0.7372, 0.1604], ["O", 0.5229, 0.645, 0.1168], ["O", 0.7055, 0.8174, 0.5747], ["O", 0.2709, 0.2089, 0.4491], ["O", 0.866, 0.0222, 0.7356], ["Sn", 0.3943, 0.3338, 0.3828], ["Sn", 0.852, 0.8535, 0.491], ["Zr", 0.2943, 0.3032, 0.1247], ["Sn", 0.6071, 0.9634, 0.956], ["O", 0.1321, 0.6395, 0.8782], ["Sn", 0.2902, 0.9815, 0.9838], ["O", 0.9285, 0.3807, 0.176], ["O", 0.6982, 0.1299, 0.2608], ["O", 0.0462, 0.0633, 0.52], ["O", 0.5298, 0.9575, 0.4513], ["O", 0.5432, 0.7165, 0.8815], ["O", 0.1324, 0.2267, 0.1997], ["Sn", 0.5122, 0.5672, 0.9521], ["O", 0.126, 0.9583, 0.7096], ["Sn", 0.2253, 0.5004, 0.8113], ["O", 0.4425, 0.9037, 0.0176], ["O", 0.8645, 0.4319, 0.8909]]}, "structure_after_r2scan": {"lattice_angstrom": [[11.345, -0.061, -0.343], [-0.061, 11.515, -0.081], [-0.343, -0.081, 11.027]], "sites_fractional": [["O", 0.1356, 0.7954, 0.4255], ["O", 0.7342, 0.6118, 0.7321], ["O", 0.8102, 0.9994, 0.0223], ["O", 0.7131, 0.3456, 0.1419], ["O", 0.8785, 0.8364, 0.1684], ["O", 0.9065, 0.5631, 0.5954], ["Zr", 0.5953, 0.2983, 0.9835], ["Zr", 0.2959, 0.2171, 0.8245], ["Sn", 0.998, 0.1081, 0.6632], ["O", 0.3816, 0.1826, 0.2177], ["Sn", 0.0199, 0.3108, 0.8615], ["O", 0.7784, 0.242, 0.4879], ["O", 0.0171, 0.9271, 0.9395], ["Zr", 0.7292, 0.2553, 0.6835], ["Zr", 0.39, 0.06, 0.3654], ["O", 0.0314, 0.5646, 0.337], ["Sn", 0.0859, 0.4206, 0.2448], ["O", 0.0966, 0.7378, 0.1751], ["O", 0.3793, 0.5662, 0.6989], ["O", 0.0084, 0.2977, 0.3578], ["Sn", 0.5478, 0.7926, 0.4633], ["Sn", 0.0348, 0.6554, 0.4981], ["Sn", 0.3319, 0.6902, 0.5857], ["O", 0.9799, 0.0546, 0.2234], ["O", 0.3422, 0.0086, 0.5523], ["O", 0.5866, 0.1299, 0.0015], ["Sn", 0.1079, 0.1498, 0.3429], ["O", 0.1231, 0.2006, 0.7533], ["O", 0.6531, 0.4896, 0.9816], ["O", 0.5191, 0.1887, 0.412], ["Sn", 0.6347, 0.7676, 0.7555], ["O", 0.5906, 0.9456, 0.7884], ["O", 0.5013, 0.4172, 0.8421], ["O", 0.4877, 0.7836, 0.6297], ["Zr", 0.1911, 0.6531, 0.0336], ["O", 0.1763, 0.588, 0.5856], ["Sn", 0.8788, 0.8272, 0.9834], ["O", 0.6398, 0.922, 0.1521], ["O", 0.6372, 0.1165, 0.6274], ["Sn", 0.9325, 0.6828, 0.2268], ["O", 0.5038, 0.4259, 0.2599], ["O", 0.7116, 0.809, 0.924], ["O", 0.9111, 0.6477, 0.0354], ["Zr", 0.8132, 0.3127, 0.3037], ["Sn", 0.8123, 0.4878, 0.0582], ["Sn", 0.9253, 0.5789, 0.7872], ["Sn", 0.0895, 0.822, 0.788], ["O", 0.9192, 0.7556, 0.8174], ["O", 0.4099, 0.4257, 0.4982], ["O", 0.3674, 0.745, 0.4212], ["Zr", 0.4776, 0.0428, 0.6789], ["O", 0.2603, 0.3913, 0.2508], ["Sn", 0.4522, 0.3954, 0.6675], ["Zr", 0.6776, 0.1021, 0.4441], ["O", 0.2229, 0.8144, 0.9161], ["O", 0.4005, 0.9157, 0.2581], ["O", 0.9666, 0.1832, 0.9612], ["O", 0.7821, 0.9568, 0.3881], ["O", 0.9055, 0.2461, 0.716], ["O", 0.7762, 0.592, 0.2052], ["O", 0.2092, 0.9936, 0.356], ["O", 0.1968, 0.9552, 0.1204], ["Sn", 0.7278, 0.5337, 0.5597], ["Sn", 0.0602, 0.0696, 0.0576], ["O", 0.2361, 0.8102, 0.6642], ["O", 0.0003, 0.7935, 0.6111], ["O", 0.3131, 0.559, 0.9353], ["O", 0.7437, 0.4551, 0.3913], ["O", 0.3586, 0.0409, 0.8159], ["O", 0.6383, 0.4003, 0.6302], ["O", 0.599, 0.6125, 0.4668], ["Sn", 0.1803, 0.9347, 0.5418], ["Zr", 0.6136, 0.5586, 0.2784], ["O", 0.8931, 0.7323, 0.404], ["O", 0.2834, 0.3636, 0.7177], ["O", 0.1242, 0.513, 0.0994], ["O", 0.4442, 0.2154, 0.7066], ["O", 0.226, 0.1202, 0.9781], ["O", 0.0505, 0.4463, 0.7506], ["O", 0.5882, 0.7443, 0.2994], ["Zr", 0.2282, 0.8329, 0.2644], ["O", 0.4063, 0.275, 0.9771], ["O", 0.7003, 0.2686, 0.8528], ["Sn", 0.8055, 0.9919, 0.2082], ["O", 0.1861, 0.3356, 0.9389], ["Sn", 0.4961, 0.805, 0.1542], ["O", 0.3205, 0.7323, 0.1417], ["O", 0.5289, 0.635, 0.1095], ["O", 0.7048, 0.8045, 0.5843], ["O", 0.2718, 0.2039, 0.4149], ["O", 0.8565, 0.0102, 0.6257], ["Sn", 0.4011, 0.3225, 0.3567], ["Sn", 0.855, 0.8648, 0.5253], ["Zr", 0.2811, 0.2775, 0.0976], ["Sn", 0.6315, 0.9708, 0.9721], ["O", 0.1063, 0.6419, 0.8377], ["Sn", 0.3012, 0.9618, 0.9709], ["O", 0.922, 0.3988, 0.1734], ["O", 0.7458, 0.1469, 0.2734], ["O", 0.0597, 0.0714, 0.4988], ["O", 0.5417, 0.9695, 0.4591], ["O", 0.5092, 0.7101, 0.8525], ["O", 0.1295, 0.2096, 0.1703], ["Sn", 0.4968, 0.5682, 0.9374], ["O", 0.1091, 0.9772, 0.7085], ["Sn", 0.2173, 0.5139, 0.767], ["O", 0.4604, 0.9008, 0.0051], ["O", 0.8915, 0.4449, 0.9007]]}, "run_times": ["r²SCAN and HSE06 on the channel's crystal in our DFT code (8 atoms): 26 s on 16 vCPUs (Intel Xeon).", "melt, quench and vibrations of the glass with PET-MAD, 6 runs (108 atoms): 1,077 to 2,449 s each on 4 vCPUs (AMD EPYC, Intel Xeon).", "r²SCAN relaxation of the glass in our DFT code, 6 runs (108 atoms): 269 to 759 s each on 16 vCPUs (AMD EPYC, Intel Xeon).", "levels of the glass in our DFT code, once with HSE06 and twice with dielectric-dependent PBE0, 6 runs (108 atoms): 345 to 586 s each on 16 vCPUs (AMD EPYC, Intel Xeon).", "melt and quench of the insulator on the channel with PET-MAD, 10 runs (224 atoms): 591 to 1,166 s each on 16 vCPUs (AMD EPYC, Intel Xeon).", "r²SCAN relaxation of the stack in our DFT code, 10 runs (224 atoms): 145 to 538 s each on 16 vCPUs (AMD EPYC, Intel Xeon)."]}